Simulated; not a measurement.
{"formula": "BaSi6N8", "space_group": "Imm2", "property": "band gap under pressure", "method": {"name": "r²SCAN, from cells of slightly less and more volume with the shape and atoms relaxed, at 0 K", "program": "dft", "known_error": "In our tests of r²SCAN on nine mostly stiff crystals without moments, the gap's dE/d ln V was on average 1.0 eV from the measured one and its dE/dP 7 meV per GPa, though a soft crystal's error per GPa can be many times that."}, "notes": ["The remaining notes are on the crystal's structure and ground state.", "The gap in r²SCAN is typically 20 to 30% too narrow, by our tests."], "caution": "Some of these results are doubtful; see the notes after them.", "structure": {"cell": {"a": 7.938, "b": 9.357, "c": 4.841}, "sites": [["Ba", "2a", 0, 0, 0], ["Si", "4d", 0, 0.3715, 0.4835], ["Si", "8e", 0.2011, 0.3391, 0.9884], ["N", "4c", 0.2154, 0, 0.5445], ["N", "4d", 0, 0.3176, 0.1386], ["N", "8e", 0.1794, 0.2982, 0.6371]], "relaxed_in": "r²SCAN", "starting_structure": "a calculated one from the Materials Project"}, "values": {"gap_slope_with_pressure_meV_per_GPa": 1.9, "gap_slope_with_log_volume_eV": -0.33, "least_direct_gap_slope_with_log_volume_eV": null, "hydrostatic_bulk_modulus_GPa": 171}, "ground_state": {"method": "r²SCAN", "program": "dft", "energy_above_hull_meV_per_atom": 0, "band_gap_eV": 3.78, "magnetic_order": "none"}, "notes_on_the_results": {"notes": ["With 2% less and more volume (steps of 0.02 in ln V), and the shape and atoms relaxed, the pressure changes by +3.55 and −3.28 GPa, which is a bulk modulus of 171 GPa. Each 1% of volume changes a by 0.39%, b by 0.32% and c by 0.29%.", "The r²SCAN gap changes by +7 meV when squeezed and by −7 meV when stretched, so dE/d ln V is −0.33 eV and dE/dP is 1.9 meV per GPa.", "The least direct gap changes by −14 meV when squeezed and by −25 meV when stretched. Those make no single slope. The squeezed side alone gives a dE/d ln V of 0.72 eV and the stretched side −1.25, and neither counts as a result.", "A slope of under 1 eV in the volume is within the method's error, so even its sign is unsure."]}, "run_times": {"this_property": ["r²SCAN relaxation in a fixed cell, 6 runs (15 atoms, 256 k-points): from 16 s (3 steps) to 29 s (6 steps) on 16 vCPUs, summing to 2.1 min.", "r²SCAN single point with band energies, 3 runs (15 atoms, bands at 38 k-points): from 20 s (45 k-points) to 22 s (72 k-points) on 4 vCPUs (Intel Xeon), summing to 63 s.", "Together these used 39 vCPU-minutes."]}}